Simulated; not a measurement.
{"property": "how strain changes a hop's barrier", "host": "crystalline InGaZnO4 with Ga and Zn ordered", "formula": "InGaZnO4", "defect": "an interstitial Ag", "symbol": "Ag_i", "method": "Plane-wave PAW DFT, in a supercell of 168 sites with one k-point away from Γ, Gaussian smearing of 0.01 eV and no symmetry, at 0 K and without vibrations, dispersion or spin–orbit coupling. The starts are the lowest form and the highest saddle of the lowest path for long-range travel that a search with elastic bands had found in r²SCAN, without strain and with an older build. r²SCAN relaxed the atoms to 0.005 eV/Å without strain, and to 0.01 at each strain of the series. The saddle, to twice those forces, came from a minimum-mode search that tested its curvature and order once but not its ends, and was mostly followed by relaxations across that mode and our own Newton steps along it. HSE06, PBEsol and DD-r²SCAN each moved the atoms again, without strain. Each method has its own lattice and elastic constants, and its cutoff's middle is 570 eV in r²SCAN, 510 eV in HSE06, 510 eV in PBEsol and 570 eV in DD-r²SCAN. DD-r²SCAN is a dielectric-dependent global hybrid on r²SCAN, whose 24.7% of exact exchange is the inverse of r²SCAN's optical permittivity. Each relaxed cell was searched for lower electronic states. A strained one starts from the unstrained structure and magnetic order, so another form may come lower under strain. Dipoles come from the stress less the perfect supercell's, averaged over the defect's own symmetry. Charged formation energies have Kumagai and Oba's correction, with r²SCAN's static permittivity and its slope in the strain. Their dipoles take the band edge's own slope, in place of the program's estimated offset. A barrier is a plain difference of energies.", "known_error": "This kind missed its check against measurements. The main methods missed five measured migration volumes, all small, by 93% of their mean size on average. Only one was in a host with a gap, germanium, where r²SCAN has the right sign but over twice the size. No saddle's anisotropy was checked. A migration volume can depend on the supercell's size, mostly in oxides and Ge. In r²SCAN a larger supercell changed 13 of 77 migration volumes by over 10% and 0.5 Å³, with a median of 19% among those. Ten of them were among the 32 in oxides, and two among the five in Ge.", "definitions": "Strain and stress are positive in tension. The conventional cell's a lies along x and its b in the plane of x and y, and tensors are listed as xx, yy, zz, yz, xz and xy. The elastic dipole is minus the formation energy's slope in the strain, with the atoms' chemical potentials fixed. The relaxation volume is that energy's slope in the pressure, where 1 Å³ is 6.24 meV/GPa. It's the crystal's change of volume at a fixed number of sites. An atom's listed neighbours are only its nearest, and may leave out bonds that are over about a tenth longer. A charged defect's values depend on where its electrons go, and have the Fermi level tied to the valence band's top unless they name the conduction band. Where a strain splits either edge, dipoles and slopes take its mean. The barrier is the saddle's energy over the lowest form's, which needn't lie beside it, and leaves out the defect's formation. The migration dipole is the saddle's less the mean over the lowest form's orientations, and a positive migration volume means that pressure raises the barrier. Under biaxial strain the crystal is a film on the named plane with a free face, and under uniaxial stress a bar along the named direction with free sides, both by linear elasticity.", "notes": ["Another form lay within 0.15 eV of the lowest, and could fall below it under strain.", "This charge needn't be the stable one at a given Fermi level.", "The series changes the barrier by more than the margin at which the search met another path's top. No such rival was strained, so at the larger strains this needn't be the barrier to travel.", "Without strain, one such path runs only along one line, or any equivalent one, and the search found none as low that spreads further.", "HSE06 has no value for the saddle, since an atom moved 0.37 Å from r²SCAN's structure.", "DD-r²SCAN has no value for the saddle, since an atom moved 0.37 Å from r²SCAN's structure.", "At a volume change of +1.5% in r²SCAN, the saddle may have changed its form, as an atom moved 0.37 Å and its energy is 42 meV lower than the stresses account for.", "At a biaxial strain of -2% in r²SCAN, the saddle may have changed its form, as an atom moved 0.38 Å.", "At a biaxial strain of -1% in r²SCAN, the saddle may have changed its form, as an atom moved 0.37 Å and its energy is 52 meV lower than the stresses account for.", "At a uniaxial strain of +1% in r²SCAN, the saddle may have changed its form, as an atom moved 0.38 Å and its energy is 41 meV lower than the stresses account for.", "In r²SCAN the migration volume is -2.4 Å³ by the energies at the two pressures, against -4.0 by the stress, so it's unsure or changes quickly with the volume."], "host_crystal": {"space_group": "P2/m", "a_b_c_Å": {"r²SCAN": [5.758, 3.296, 8.828], "HSE06": [5.751, 3.292, 8.862], "PBEsol": [5.761, 3.3, 8.824], "DD-r²SCAN": [5.718, 3.272, 8.774]}, "β_in_r²SCAN_degrees": 103.1, "volume_per_atom_Å3": {"r²SCAN": 11.65, "HSE06": 11.67, "PBEsol": 11.67, "DD-r²SCAN": 11.42}, "bulk_modulus_GPa": {"r²SCAN": 176, "HSE06": 171, "PBEsol": 168, "DD-r²SCAN": 189}, "elastic_constants_in_r²SCAN_GPa": {"C11": 273, "C12": 148, "C13": 137, "C15": 7, "C22": 276, "C23": 134, "C25": -10, "C33": 220, "C35": 2, "C44": 71, "C46": -10, "C55": 70, "C66": 61}, "band_gap_eV": {"r²SCAN": 1.79, "HSE06": 3.03, "PBEsol": 1.14, "DD-r²SCAN": 4.2}, "gap_under_pressure_meV_per_GPa": {"r²SCAN": 19.7, "HSE06": 23.1, "PBEsol": 20.7, "DD-r²SCAN": 23.0}}, "lowest_form": {"charge": 1, "net_spin_μB": 0, "structure_in_r²SCAN": {"point_group_within_0.1_Å": "m", "in_words": "One Ag lies between the sites, with 4 O at 2.16 to 2.27 Å, 1 In at 2.43 Å, 2 Zn at 2.68 Å and 1 Ga at 2.87 Å. One In lies between the sites, with 4 O at 2.06 to 2.09 Å and 1 Ag at 2.43 Å. A site of In, which in the perfect crystal has 6 neighbours at a mean 2.19 Å, is empty, with 6 O at 2.33 to 2.50 Å from its middle. The host's other largest moves are O by 0.34 Å and O by 0.33 Å.", "nearest_atoms_Å": ["In 0.04 0.00 1.17", "Ag -0.09 0.01 -1.26", "O 1.08 1.78 1.19", "O 1.09 -1.78 1.18", "O -0.06 0.00 3.26", "O -2.04 0.00 1.28", "O -1.06 1.93 -1.05", "O -1.06 -1.93 -1.05", "O 0.18 0.00 -3.44", "O 2.18 0.00 -1.16", "Zn -0.95 1.76 -3.09", "Zn -0.94 -1.76 -3.08", "Ga 2.09 0.00 -3.13"]}, "Bader_charges_and_volumes_in_r²SCAN": "Ag +0.54 e and 15.8 Å³; In +1.76 e and 12.5 Å³; the perfect host's Ga +1.97 e and 8.1 Å³; the perfect host's In +1.96 e and 11.7 Å³; the perfect host's O -1.32 e and 13.0 Å³; the perfect host's Zn +1.34 e and 9.9 Å³", "elastic_dipole_eV": {"r²SCAN": [19.6, 18.3, 31.9, 0.0, -1.7, 0.0], "HSE06": [19.3, 17.3, 30.7, 0.0, -1.2, 0.0], "PBEsol": [18.0, 17.1, 30.2, 0.0, -1.5, 0.0], "DD-r²SCAN": [20.5, 18.5, 33.1, 0.0, -1.5, 0.0]}, "relaxation_volume_Å3": {"r²SCAN": 22.9, "HSE06": 23.2, "PBEsol": 22.1, "DD-r²SCAN": 22.3}, "relaxation_volume_with_the_Fermi_level_at_the_conduction_band_Å3": {"r²SCAN": 26.1, "HSE06": 26.9, "PBEsol": 25.5, "DD-r²SCAN": 25.9}}, "saddle": {"charge": 1, "net_spin_μB": 0, "structure_in_r²SCAN": {"point_group_within_0.1_Å": "m", "in_words": "One Ag lies between the sites, with 3 O at 2.14 to 2.24 Å, 1 Zn at 2.44 Å, 2 O at 2.47 to 2.48 Å, 2 Ga at 2.59 to 2.60 Å and 3 In at 2.76 to 2.82 Å. The host's other largest moves are Zn by 0.30 Å.", "nearest_atoms_Å": ["Ag 0.00 0.00 0.00", "O 1.97 0.01 -0.84", "O -1.35 1.72 -0.51", "O -1.35 -1.71 -0.50", "Zn 1.89 0.00 1.54", "O 0.69 -1.66 1.70", "O 0.70 1.67 1.69", "Ga -1.23 1.73 1.49", "Ga -1.24 -1.73 1.49", "In 0.94 -1.68 -1.98", "In 0.94 1.69 -1.98", "In -2.17 0.01 -1.80"]}, "Bader_charges_and_volumes_in_r²SCAN": "Ag +0.52 e and 13.3 Å³", "elastic_dipole_eV": {"r²SCAN": [23.4, 14.7, 22.4, 0.0, -2.5, 0.0], "PBEsol": [21.3, 14.1, 20.7, 0.0, -2.0, 0.0]}, "relaxation_volume_Å3": {"r²SCAN": 18.8, "PBEsol": 18.1}, "relaxation_volume_with_the_Fermi_level_at_the_conduction_band_Å3": {"r²SCAN": 22.0, "PBEsol": 21.5}}, "hop": {"largest_moves_between_its_ends": "Ag by (0.5, -2.5, -0.1) Å, In by (0.0, 0.1, -1.1) Å and In by (-0.1, -0.1, 0.9) Å", "barrier_eV": {"r²SCAN": 0.39, "PBEsol": 0.36}, "migration_dipole_eV": {"r²SCAN": [3.8, -3.6, -9.6, 0.0, -0.9, 0.0], "PBEsol": [3.2, -3.0, -9.4, 0.0, -0.5, 0.0]}, "migration_volume_Å3": {"r²SCAN": -4.0, "PBEsol": -4.0}, "slopes_of_the_barrier": {"meV_per_%_of_biaxial_strain": {"(0 0 1)": {"r²SCAN": -120, "PBEsol": -117}}, "meV_per_%_of_strain_under_uniaxial_stress": {"[1 0 0]": {"r²SCAN": -91, "PBEsol": -82}}}, "classical_rates_with_an_assumed_prefactor_of_1e13_per_s": {"at_400_°C": {"log10_of_hops_per_s": {"r²SCAN": 10.1, "PBEsol": 10.3}, "factor_at_1_GPa_of_pressure": {"r²SCAN": 1.5, "PBEsol": 1.5}, "range_of_the_methods_in_decades": 0.3}}}, "agreement_of_the_methods": "Each of the defect's volumes and slopes has 2 to 4 methods. Of the 7 that aren't close to zero, they agree on every sign, and their range is a median 4% of the largest size.", "series_in_r²SCAN": {"hydrostatic_pressure": {"volume_change_%": [-1.5, 0.0, 1.5], "pressure_GPa": [2.74, 0.0, -2.53], "lowest_form": {"mean_distance_from_Ag_to_its_4_nearest_O_Å": [2.192, 2.201, 2.21]}, "saddle": {"mean_distance_from_Ag_to_its_3_nearest_O_Å": [2.197, 2.207, 2.236]}, "barrier_eV": [0.318, 0.391, 0.397]}, "biaxial_strain_on_(0 0 1)": {"strain_%": [-2.0, -1.0, 0.0, 1.0, 2.0], "stress_GPa": [-5.51, -2.65, 0.0, 2.46, 4.73], "volume_change_per_unit_strain": 0.77, "lowest_form": {"mean_distance_from_Ag_to_its_4_nearest_O_Å": [2.193, 2.196, 2.201, 2.207, 2.215]}, "saddle": {"mean_distance_from_Ag_to_its_3_nearest_O_Å": [2.226, 2.222, 2.207, 2.22, 2.237]}, "barrier_eV": [0.456, 0.423, 0.391, 0.261, 0.123]}, "uniaxial_stress_along_[1 0 0]": {"strain_%": [-1.0, 0.0, 1.0], "stress_GPa": [-1.65, 0.0, 1.64], "volume_change_per_unit_strain": 0.25, "lowest_form": {"mean_distance_from_Ag_to_its_4_nearest_O_Å": [2.205, 2.201, 2.199]}, "saddle": {"mean_distance_from_Ag_to_its_3_nearest_O_Å": [2.201, 2.207, 2.224]}, "barrier_eV": [0.48, 0.391, 0.249]}}, "run_times": ["r²SCAN relaxation and search for lower states of the perfect supercell, in the DFT code (168 atoms): 88 s on 16 vCPUs (AMD EPYC).", "r²SCAN relaxation and search for lower states, in the DFT code (169 atoms): 117 s on 16 vCPUs (AMD EPYC).", "r²SCAN relaxations and searches for lower states under strain of the perfect supercell, in the DFT code, 3 runs (168 atoms): 141 to 273 s each on 16 vCPUs (AMD EPYC).", "r²SCAN relaxations and searches for lower states under strain, in the DFT code (169 atoms): 817 s on 16 vCPUs (AMD EPYC).", "r²SCAN saddle search and search for lower states, in the DFT code (169 atoms): 469 s on 16 vCPUs (AMD EPYC).", "r²SCAN saddle searches and searches for lower states under strain, in the DFT code (169 atoms): 2,111 s on 16 vCPUs (AMD EPYC).", "HSE06 relaxation and search for lower states of the perfect supercell, in the DFT code (168 atoms): 39 s on one H100.", "HSE06 relaxation and search for lower states, in the DFT code (169 atoms): 39 s on one H200.", "HSE06 saddle search and search for lower states, in the DFT code (169 atoms): 103 s on one H200.", "PBEsol relaxation and search for lower states of the perfect supercell, in the DFT code (168 atoms): 95 s on 8 vCPUs (AMD EPYC).", "PBEsol relaxation and search for lower states, in the DFT code (169 atoms): 103 s on 8 vCPUs (AMD EPYC).", "PBEsol saddle search and search for lower states, in the DFT code (169 atoms): 107 s on 8 vCPUs (AMD EPYC).", "DD-r²SCAN relaxation and search for lower states of the perfect supercell, in the DFT code (168 atoms): 48 s on one H200.", "DD-r²SCAN relaxation and search for lower states, in the DFT code (169 atoms): 49 s on one H200.", "DD-r²SCAN saddle search and search for lower states, in the DFT code (169 atoms): 144 s on one H200."]}